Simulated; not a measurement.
{"formula": "Ba8PdSn2", "space_group": "C2/m", "property": "orbital make-up of the electronic states", "method": {"name": "r²SCAN, with Löwdin's projections of the states", "program": "our DFT code", "known_error": "In our tests on 61 crystals, our DFT code and VASP agreed within 0.05 eV on a centre and 1 point on a share nine times in ten, but another choice of orbitals often changes a share by 10 to 60% of itself, and typically moves a centre by 0.1 eV, or by 0.3 for an early metal's d and 0.7 for a metal's p."}, "notes": ["Our DFT code projects the states on free atoms' orbitals, made orthogonal by Löwdin's method, and our own script averages over energy, so counts and shares are approximate.", "A shell's centre is the mean energy of the middle 80% of its filled states, over all its element's atoms, and its marks are the means around their 10% and 90% points. Its count includes its share of the bonds, so a formally empty shell has one too.", "Energies are from the Fermi level, and states are counted down to −12 eV, or −17 for Ba 5p, Sn 5s and Sn 5p. A shell may have gaps between its marks, so its centre is a mean and needn't be a level. Weight in a distant band can pull a mark far out, and the centre too.", "Densities of states are of both spins, and are converged to about 5%, except beside narrow peaks and in dips. Those at the Fermi level are averaged over about 0.1 eV, so beside a steep edge they take in its tail.", "The rest of the states lies in shells that aren't named, such as most elements' outer s, or in no orbital, as between the atoms. Most metals' empty p shells aren't projected on, so their neighbours' counts and shares take in part of that weight.", "The empty d shell of Ba is projected on for the shares, and not for the counts.", "The d shell of Ba is wide enough to take in part of the neighbours' states, so its weight at the Fermi level can be too high.", "These states are calculated without spin–orbit coupling, which would split Ba 5p and Sn 5p.", "The remaining notes are on the crystal's structure and ground state.", "r²SCAN can give a metal moments that are too large, or that the real one lacks, and can choose the wrong order."], "caution": "The crystal's structure or ground state is in some doubt; see the notes after the results.", "structure": {"cell": {"a": 21.775, "b": 5.743, "c": 8.02, "beta": 103.55}, "sites": [["Ba", "4i", 0.0907, 0, 0.4267], ["Ba", "4i", 0.154, 0, 0.9581], ["Ba", "4i", 0.2864, 0, 0.6969], ["Ba", "4i", 0.4681, 0, 0.1946], ["Pd", "2a", 0, 0, 0], ["Sn", "4i", 0.3105, 0, 0.2753]], "relaxed_in": "r²SCAN", "starting_structure": "a calculated one from the Alexandria database"}, "values": {"filled_shells": {"Ba 5p": {"electrons_per_atom": 6.0, "centre_eV": -14.62, "lower_mark_eV": -15.0, "upper_mark_eV": -14.3}, "Pd 4d": {"electrons_per_atom": 9.7, "centre_eV": -2.57, "lower_mark_eV": -2.7, "upper_mark_eV": -2.5}, "Sn 5s": {"electrons_per_atom": 1.8, "centre_eV": -6.8, "lower_mark_eV": -6.9, "upper_mark_eV": -6.3}, "Sn 5p": {"electrons_per_atom": 4.3, "centre_eV": -1.46, "lower_mark_eV": -2.3, "upper_mark_eV": -0.8}}, "states_at_the_fermi_level_per_eV_per_atom": 0.65, "mean_states_per_eV_per_atom_in_ranges_from_the_fermi_level": {"−1.5 to 0 eV": 0.72, "−0.3 to 0 eV": 0.39, "0 to 0.3 eV": 0.89, "0 to 1.5 eV": 1.29}, "shares_at_the_fermi_level_percent": {"Ba 5d": 76, "Sn 5p": 6, "Pd 4d": 1, "the rest": 17}, "states_at_the_fermi_level_per_eV_per_atom_of_its_element": {"Ba 5d": 0.68, "Pd 4d": 0.089, "Sn 5s": 0.012, "Sn 5p": 0.2}}, "ground_state": {"method": "r²SCAN", "program": "our DFT code", "energy_above_hull_meV_per_atom": 76, "magnetic_order": "ferromagnetic"}, "notes_on_the_results": {"notes": ["Within 1.5 eV of the Fermi level the density of states, per eV and atom and averaged over about 0.1 eV, is highest (1.74) at +1.25 eV. Within 1.5 eV of the Fermi level it is lowest (0.33) at −0.20 eV.", "The remaining notes are on the crystal's structure and ground state.", "In its magnetic order, a distortion shifts atoms by up to 0.02 Å, which is averaged out in the structure that is given."]}, "run_times": {"this_property": ["Our DFT code, r²SCAN single point with density of states, 6 runs (11 atoms, 1,296-point k-mesh for the density of states, spin-polarised): from 19 min (245 k-points) to 49 min (700 k-points) on 16 vCPUs (Intel Xeon), summing to 3.4 h.", "Our DFT code, r²SCAN single point with density of states, 2 runs (11 atoms, 700 k-points, 1,296-point k-mesh for the density of states, spin-polarised): 23 to 28 min each on 32 vCPUs (Intel Xeon).", "Our DFT code, r²SCAN single point with density of states, with its SCF unconverged, 2 runs (11 atoms, 700 k-points, 1,296-point k-mesh for the density of states, spin-polarised): 25 to 34 min each on 16 vCPUs (Intel Xeon).", "Together these used 97 vCPU-hours.", "Of these, the runs added for the analysis of the shells (methods run: r²SCAN) used 51 vCPU-hours.", "Of these, the runs added for the analysis of the Fermi level (methods run: r²SCAN) used 46 vCPU-hours.", "A calculation may also rest on runs that weren't added for it."]}}